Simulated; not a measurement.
{"formula": "VCu2Au3", "space_group": "P4/mmm", "property": "orbital make-up of the electronic states", "method": {"name": "r²SCAN, with Löwdin's projections of the states", "program": "our DFT code", "known_error": "In our tests on 61 crystals, our DFT code and VASP agreed within 0.05 eV on a centre and 1 point on a share nine times in ten, but another choice of orbitals often changes a share by 10 to 60% of itself, and typically moves a centre by 0.1 eV, or by 0.3 for an early metal's d and 0.7 for a metal's p."}, "notes": ["Our DFT code projects the states on free atoms' orbitals, made orthogonal by Löwdin's method, and our own script averages over energy, so counts and shares are approximate.", "A shell's centre is the mean energy of the middle 80% of its filled states, over all its element's atoms, and its marks are the means around their 10% and 90% points. Its count includes its share of the bonds, so a formally empty shell has one too.", "Energies are from the Fermi level, and states are counted down to −12 eV, or −17 for V 3d. A shell may have gaps between its marks, so its centre is a mean and needn't be a level. Weight in a distant band can pull a mark far out, and the centre too.", "Densities of states are of both spins, and are converged to about 5%, except beside narrow peaks and in dips. Those at the Fermi level are averaged over about 0.1 eV, so beside a steep edge they take in its tail.", "These states are calculated without spin–orbit coupling, which would split Au 5d.", "The remaining notes are on the crystal's structure and ground state.", "r²SCAN can give a metal moments that are too large, or that the real one lacks, and can choose the wrong order."], "caution": "Some of these results are doubtful; see the notes after them.", "structure": {"cell": {"a": 2.941, "c": 10.442}, "sites": [["V", "1a", 0, 0, 0], ["Cu", "2g", 0, 0, 0.3411], ["Au", "1d", 0.5, 0.5, 0.5], ["Au", "2h", 0.5, 0.5, 0.1785]], "relaxed_in": "r²SCAN", "starting_structure": "a calculated one from the Alexandria database"}, "values": {"filled_shells": {"V 3d": {"electrons_per_atom": 3.9, "centre_eV": -1.47, "lower_mark_eV": -5.1, "upper_mark_eV": -0.4}, "Cu 3d": {"electrons_per_atom": 9.8, "centre_eV": -2.57, "lower_mark_eV": -4.7, "upper_mark_eV": -1.8}, "Au 5d": {"electrons_per_atom": 9.7, "centre_eV": -5.0, "lower_mark_eV": -6.5, "upper_mark_eV": -2.7}}, "states_at_the_fermi_level_per_eV_per_atom": 0.36, "mean_states_per_eV_per_atom_in_ranges_from_the_fermi_level": {"−1.5 to 0 eV": 0.61, "−0.3 to 0 eV": 0.35, "0 to 0.3 eV": 0.41, "0 to 1.5 eV": 0.38}, "shares_at_the_fermi_level_percent": {"V 3d": 39, "Au 5d": 12, "Cu 3d": 8, "the rest": 40}, "states_at_the_fermi_level_per_eV_per_atom_of_its_element": {"V 3d": 0.86, "Cu 3d": 0.088, "Au 5d": 0.089}}, "ground_state": {"method": "r²SCAN", "program": "our DFT code", "energy_above_hull_meV_per_atom": 22, "magnetic_order": "antiferromagnetic"}, "notes_on_the_results": {"notes": ["Within 1.5 eV of the Fermi level the density of states, per eV and atom and averaged over about 0.1 eV, is highest (1.06) at −1.00 eV. It stays above half of that from −1.38 to −0.38 eV. Within 1.5 eV of the Fermi level it is lowest (0.26) at +1.15 eV.", "The rest of the states lies in shells that aren't named, such as most elements' outer s, or in no orbital, as between the atoms. At the Fermi level it is so large that the named shells are a poor description. Most metals' empty p shells aren't projected on, so their neighbours' counts and shares take in part of that weight.", "The remaining notes are on the crystal's structure and ground state.", "The crystal's relaxation moved far from the starting structure."]}, "run_times": {"this_property": ["Our DFT code, r²SCAN single point with density of states (12 atoms, 9×9×9 k-mesh, 16×16×16 k-mesh for the density of states, spin-polarised): 1.8 min on 16 vCPUs (Intel Xeon)."]}}